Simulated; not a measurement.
{"formula": "Ti4IrN2", "space_group": "Cmcm", "property": "plasma frequency and Fermi velocity", "method": {"name": "r²SCAN", "program": "The DFT code and BoltzTraP2 26.3.1", "known_error": "In our tests on 28 metals, its plasma frequencies missed the measured ones by 13% in the median and were mostly too high, most of all in the magnets Fe and FeSn, at 1.7 and 2.6 times the measured."}, "notes": ["BoltzTraP2 interpolated the bands from 4025 irreducible k-points. The sums over the Fermi surface are at 300 K, without spin–orbit coupling. The plasma frequency is Drude's, unscreened. All electrons are taken to have one mean free path λ, which isn't calculated. Correlations that make electrons heavier are left out."], "values": {"plasma_frequency_eV": 3.27, "rms_fermi_velocity_1e5_m_per_s": 3.65, "resistivity_times_mean_free_path_1e-16_ohm_m2": 17.4, "lowest_plasma_frequency_eV": 2.35, "highest_plasma_frequency_eV": 3.83, "resistivity_times_mean_free_path_along_best_axis_1e-16_ohm_m2": 13.2, "resistivity_times_mean_free_path_along_worst_axis_1e-16_ohm_m2": 34.6}, "structure": {"cell": {"a": 3.019, "b": 10.429, "c": 10.988}, "sites": [["Ti", "4a", 0, 0, 0], ["Ti", "4c", 0, 0.4151, 0.25], ["Ti", "8f", 0, 0.2638, 0.6048], ["Ir", "4c", 0, 0.1065, 0.25], ["N", "8f", 0, 0.3662, 0.0585]], "relaxed_in": "r²SCAN", "starting_structure": "a calculated one from the Alexandria database"}, "ground_state": {"method": "r²SCAN", "program": "dft", "energy_above_hull_meV_per_atom": 43, "magnetic_order": "none"}, "notes_on_the_results": {"notes": ["The plasma frequency is 3.83 eV along a, 3.44 along b and 2.35 along c, with a root mean square of 3.27. On their own k-mesh, these sums have 0.38 states per eV and atom at the Fermi level.", "The resistivity times λ is 13.2 × 10⁻¹⁶ Ω m² along a, 14.9 along b and 34.6 along c, with a harmonic mean of 17.4."]}, "run_times": {"this_property": ["r²SCAN single point with band energies, 11 runs (14 atoms, 324 k-points): from 11 s (bands at 96 k-points) to 47 s (bands at 1,342 k-points) on 16 vCPUs (AMD EPYC), summing to 5.3 min.", "BoltzTraP2, band interpolation and Boltzmann transport, 4 runs (14 atoms, 6 bands): from 4 s (96 irreducible k-points) to 16 s (1,460 irreducible k-points) on 4 vCPUs (AMD EPYC), summing to 28 s.", "BoltzTraP2, band interpolation and Boltzmann transport (14 atoms, 6 bands, 4,025 irreducible k-points): 54 s on 32 vCPUs (AMD EPYC).", "Together these used 1.9 vCPU-hours."]}}